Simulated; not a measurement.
{"formula": "ScMgCo4B4", "space_group": "P4/mmm", "property": "optical response and colour of a metal", "method": {"name": "r²SCAN", "program": "dft", "known_error": "In our tests on 21 metals, its reflectance near 633 nm missed the measured one by 4 percentage points in the median, but by 19 to 28 in copper, TiN and AuAl₂, and in an earlier test by 38 in VN."}, "notes": ["The spectrum is that of independent particles, without local fields or spin–orbit coupling. The free electrons' damping isn't calculated, but taken as 0.1 eV. The transitions between bands are smeared by 0.1 eV, and their lifetimes, which would smooth peaks and dips, are left out.", "A reflectance is a flat surface's at normal incidence, and the colour is that of its mirror reflection in daylight. They and ε are means over polarisations. The film is free-standing and has that mean ε, and the sunlight is AM1.5G. The sphere is far smaller than the wavelength, and a value for a range is a mean over photon energy.", "The lowest plasmon is taken as the first energy at which ε₁ rises through zero with an ε₂ under 2, or under 5 if that zero is sharp. The strongest peak of energy loss can lie far higher. Over 8 eV ε₁ often grazes zero, so the plasmon can be many eV wide, and another zero could have counted. Its energy hasn't been tested against measurement.", "The remaining notes are on the crystal's structure and ground state.", "r²SCAN puts the magnetic metals Cr, Fe and Co too low in energy beside many of their compounds, so one that has been made can seem unstable, most of all where that element is among its competing phases."], "values": {"unscreened_plasma_energy_of_free_electrons_eV": 3.57, "polarisation_of_plasmon_and_onset": "none, as they are those of the mean ε", "lowest_plasmon_eV": 20.14, "interband_onset_eV": null, "reflectance_percent": {"450 nm": 48, "550 nm": 52, "633 nm": 53, "650 nm": 53}, "permittivity_at_633_nm": {"ε1": 1.2, "ε2": 21}, "interband_ε2": {"0.5 eV": 31, "0.75 eV": 37, "1 eV": 42, "1.25 eV": 33, "1.5 eV": 24, "2 eV": 21, "3 eV": 13, "5 eV": 10}, "colour_CIELAB": {"L*": 77, "a*": 0, "b*": 4, "C*": 4}, "sunlight_absorbed_by_an_opaque_piece_percent": 44, "daylight_through_a_10_nm_film_percent": 24, "width_of_hyperbolic_range_eV": 0.0, "absorption_of_a_small_sphere_in_water_um2_per_um3": {"400 to 700 nm": 15, "700 to 1350 nm": 5.2}, "mean_interband_ε2_from_800_to_2500_nm": 34}, "structure": {"cell": {"a": 3.456, "c": 8.264}, "sites": [["Sc", "1a", 0, 0, 0], ["Mg", "1d", 0.5, 0.5, 0.5], ["Co", "4i", 0, 0.5, 0.2539], ["B", "2g", 0, 0, 0.3806], ["B", "2h", 0.5, 0.5, 0.1251]], "relaxed_in": "r²SCAN", "starting_structure": "a calculated one, made by putting other elements into a structure from the Materials Project or the Crystallography Open Database and relaxing it with the learned potential PET-OMat"}, "ground_state": {"method": "r²SCAN", "program": "dft", "energy_above_hull_meV_per_atom": 21, "magnetic_order": "none"}, "notes_on_the_results": {"notes": ["The free electrons' plasma energy is 3.57 eV (3.5 across c and 3.6 along c). The mean ε₁ first rises through zero at 0.60 eV, but with an ε₂ of 33 that is too damped to count as a plasmon. The lowest zero that is sharp, or has little loss, is the plasmon at 20.14 eV.", "Up to 8 eV, the mean ε₂ of the transitions between bands has a local peak of 45 at 0.9 eV. It is already over 1 at 0.3 eV, the lowest energy that is looked at, so no onset is given. A clear window, in which it stays under 1 just above the plasmon, is looked for only where the plasmon lies under 5 eV.", "At 633 nm, depending on the polarisation, it reflects 56% across c and 49% along c, a contrast of 7 points.", "The absorption of a small sphere of it in water has no strong, clear peak between 0.5 and 5 eV, but rises to 51 μm² per μm³ by 5 eV. The sphere's plasmon needs ε₁ near −3.5 and a small ε₂.", "From 2.08 eV to 4.18 eV, ε₁ is negative for one polarisation and positive for another, and that is the widest of several such stretches. But to count as hyperbolic it has to be larger in size than ε₂ in both, and no such range is 0.05 eV wide. Within that stretch it comes nearest at 2.72 eV, where ε is −4.2 + 15i across c and 4.4 + 9.5i along c."]}, "run_times": {"this_property": ["r²SCAN single point with independent-particle optics (10 atoms, 588 k-points, 147-point k-mesh for the optics, 114 bands, k·p interpolation between the k-points): 64 s on 4 vCPUs (AMD EPYC)."]}}